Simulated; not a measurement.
{"fragment": "CF3C(O)CC(O)CF(O)O", "formula": "C5O4F4", "face": "Cu(111)", "about": "Part of a network of reactions for the thermal atomic layer deposition of Cu on itself. The slab was cut from the crystal at rev-vdW-DF2's lattice (a = 3.608 Å), and is 6.2 Å thick, with its lowest 50% of atoms held. In rev-vdW-DF2's tests of this slab with Cl, CO and an adatom, a finer k-mesh than the energies' moved an energy of adsorption by up to 0.02 eV (1.4%), a wider cell (where the site was the same) by 0.03 eV (2.2%), and more held layers by 0.04 eV (3.0%), where the percentages are of those energies' mean size.", "method": "Plane-wave PAW DFT. rev-vdW-DF2 made the structures and vibrations, from starts that learned potentials proposed, and r²SCAN+rVV10, optB88-vdW and RPBE are single points on those structures. optB88-vdW is close kin to rev-vdW-DF2, so their agreement shows little, and RPBE has no dispersion, so it binds large fragments too weakly. A star marks what is adsorbed. Each fragment is alone in its cell on a clean face, where a film that grows is crowded and rough. Energies are electronic, with no zero-point energy unless they say so. The slab is Cu100, with its lowest 50 atoms held, in a cell of 1.41 nm² by 25 Å, with a dipole correction. Its k-mesh is 2×2 shifted for structures and 3×3 shifted for energies, which are extrapolated from a Gaussian smearing of 0.2 eV. Each energy had a search for lower electronic states. rev-vdW-DF2's also tested for a magnet, and the other methods have spin only where it found one. Free molecules and solids were relaxed in rev-vdW-DF2 too, in cells and meshes of their own, and each method has one cutoff for them and the slab. Atoms count as bonded within 1.22 times the sum of their covalent radii plus 0.1 Å, and hollows of different stacking aren't told apart. Wavenumbers are with the slab held still, so by the reduced mass the stretch of a bond to one of its atoms is too low, by up to about half where that atom is much the lighter.", "search": "The learned potential PET-MAD relaxed 112 starts, which were made by docking it at random sites. It then tried 96 changes to the lowest. Another learned potential relaxed 144 more starts. DFT relaxed 4 of the proposed structures.", "known_errors": ["Against 9 binding energies of H, O and small molecules on Ru, Rh and Ir, derived from measurements, the mean absolute error was 0.33 eV (29% of the mean size) in rev-vdW-DF2, 0.49 (43%) in r²SCAN+rVV10, 0.33 (29%) in optB88-vdW and 0.29 (25%) in RPBE. In rev-vdW-DF2, all of them were too strong. RPBE's error is mostly that of NH₃ and two alkanes, which it binds too weakly or not at all. In rev-vdW-DF2, 7 differences between them of over 0.2 eV (0.61 on average) were 25% off, and 100% had the right sign. So rev-vdW-DF2 missed our pass mark (0.2 eV and 25%, with differences under 50% off and 85% right in sign). Trends between faces are barely tested. No measured case had a halogen, a precursor or a large ligand, or was on Mo or a compound.", "A random 75 early fragments were searched again, about three times as hard and from another seed. In rev-vdW-DF2 that found a state over 0.1 eV lower (3% of a mean formation energy) in 6 of them, by at most 0.8 eV. The larger ones among them had had about 50 to 65 starts on PET-MAD, where later ones have 112."], "first_starts_that_became_something_else_on_PET-MAD": {"CF3C(O)CC(O)C(O)O* + F*": 43, "cyclo[C(C(CF3)(O))C(O)C(O)O]* + F*": 4, "CF3C(O)CC(O)CFO* + O*": 4, "CF3C(O)CC(O)OCFO*": 3, "others": 5}, "formation_energy_eV": {"reaction": "4 H2O(g) + 5 CH4(g) + 4 HF(g) → CF3C(O)CC(O)CF(O)O* + 16 H2(g)", "rev-vdW-DF2": 10.93, "r²SCAN+rVV10": 11.09, "optB88-vdW": 10.51, "RPBE": 14.47, "range": "3.96 eV, 34% of their mean size (0.58 eV without RPBE)", "signs": "agree"}, "in_rev-vdW-DF2": {"bonded": "C to 2 Cu; C to 1 Cu; O to 2 Cu (×3)", "bonds_to_the_slab_Å": {"C3–Cu(s)": [2.02, 2.15], "C4–Cu(s)": [2.29], "O5–Cu(s)": [2.0, 2.12], "O11–Cu(s)": [2.0, 2.06], "O12–Cu(s)": [2.03, 2.08]}, "own_bonds_Å": {"O1–C2": 1.21, "C2–C3": 1.5, "C3–C4": 1.39, "C4–O5": 1.33, "C4–C6": 1.54, "C6–F7": 1.36, "C6–F8": 1.34, "C6–F9": 1.35, "C2–C10": 1.57, "C10–O11": 1.4, "C10–O12": 1.39, "C10–F13": 1.37}, "bader_charge_e": -2.16, "bader_charges_e": {"O1": -1.04, "C2": 1.02, "C3": -0.32, "C4": 0.59, "O5": -1.09, "C6": 1.77, "F7": -0.63, "F8": -0.61, "F9": -0.63, "C10": 1.54, "O11": -1.06, "O12": -1.07, "F13": -0.62}, "work_function_eV": {"clean": 5.04, "with_it": 6.05}, "d_band_centre_of_the_bonded_atoms_when_clean_eV": -2.45, "largest_move_of_a_slab_atom_Å": 0.2, "wavenumbers_cm-1": "37 41 51 91 97 129 145 151 163 200 211 264 283 298 344 369 422 458 474 485 533 551 573 625 660 701 742 771 808 876 977 1022 1063 1091 1117 1136 1205 1395 1681", "poses_and_their_eV_above_it_on_the_structures_mesh": [["C to 2 Cu; C to 1 Cu; O to 2 Cu (×3)", 0.0], ["C to 2 Cu; O to 2 Cu (×3)", 0.15], ["C to 2 Cu; C to 1 Cu; O to 2 Cu (×2); O to 1 Cu", 0.21], ["O to 1 Cu (×3); C to 1 Cu; C to 2 Cu; O to 3 Cu", 0.23]], "structure_Å": "O1 0.00 0.00 3.77; C2 0.01 0.49 2.66; C3 1.13 0.22 1.71; C4 2.42 0.54 2.11; O5 3.55 0.06 1.57; C6 2.73 1.49 3.29; F7 3.82 2.26 3.00; F8 3.02 0.79 4.40; F9 1.72 2.33 3.56; C10 -1.23 1.33 2.18; O11 -2.06 0.48 1.43; O12 -0.83 2.44 1.44; F13 -1.94 1.76 3.27; Cu(s) 0.73 -1.02 0.16; Cu(s) 1.89 1.30 0.01; Cu(s) 3.28 -1.13 -0.01; Cu(s) 4.51 1.21 0.07; Cu(s) -1.86 -1.06 0.08; Cu(s) -3.28 1.23 0.03; Cu(s) -0.57 1.19 -0.20; Cu(s) -1.96 3.44 0.08"}, "run_times": ["a search for a fragment's poses with the learned potential PET-MAD (113 atoms): 1,643 s on 16 vCPUs (AMD EPYC).", "relaxations with a learned potential, and not DFT (113 atoms): 38 s on one shared H100.", "rev-vdW-DF2 relaxation of a slab, 5 runs (100 to 113 atoms): 52 to 1,129 s each on 16 vCPUs (AMD EPYC, Intel Xeon).", "rev-vdW-DF2 single point on a slab, with a search for lower electronic states, 3 runs (100 to 113 atoms): 39 to 835 s each on 16 vCPUs (AMD EPYC, Intel Xeon).", "r²SCAN+rVV10 single point on a slab, with a search for lower electronic states, 2 runs (100 to 113 atoms): 264 to 294 s each on 16 vCPUs (AMD EPYC).", "optB88-vdW single point on a slab, with a search for lower electronic states, 2 runs (100 to 113 atoms): 108 to 194 s each on 16 vCPUs (AMD EPYC, Intel Xeon).", "RPBE single point on a slab, with a search for lower electronic states, 2 runs (100 to 113 atoms): 118 to 260 s each on 16 vCPUs (Intel Xeon).", "rev-vdW-DF2 force constants of an adsorbate by finite differences in the DFT code, 3 runs (113 atoms): 932 to 2,182 s each on 16 vCPUs (AMD EPYC, Intel Xeon)."]}